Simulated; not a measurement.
{"formula": "Ni2RhSe2", "space_group": "P-1", "property": "Bader charges", "method": {"name": "r²SCAN, with Bader's analysis of the density", "program": "our DFT code", "known_error": "In our tests on over 100 crystals, our DFT code's and VASP's mean charges of an element differed by 0.01 e in the median, and by about 0.3 e at most, in perchlorates, where our DFT code's match a calculation with all the electrons."}, "notes": ["A Bader charge is not an oxidation state: in a salt it's usually smaller, and in an alloy it also counts how the atoms share the space.", "Our own script averages the atoms' charges, and gives any maximum of the density on a bond between two like atoms of a non-metal or metalloid to those atoms.", "Electrons between the atoms, as in an electride, count as an atom's unless the density has a maximum there."], "structure": {"cell": {"a": 5.364, "b": 5.815, "c": 6.097, "alpha": 116.29, "beta": 113.49, "gamma": 93.7}, "sites": [["Ni", "2i", 0.037, 0.2464, 0.2142], ["Ni", "2i", 0.4009, 0.0316, 0.7791], ["Rh", "2i", 0.2537, 0.4808, 0.0073], ["Se", "2i", 0.1659, 0.9079, 0.2908], ["Se", "2i", 0.3384, 0.6017, 0.6972]], "relaxed_in": "r²SCAN", "starting_structure": "a calculated one from the Alexandria database"}, "values": {"mean_charges_e": {"Ni": 0.32, "Rh": -0.01, "Se": -0.32}, "mean_basin_volumes_Å3": {"Ni": 11.6, "Rh": 15.2, "Se": 18.2}}, "ground_state": {"method": "r²SCAN", "program": "our DFT code", "energy_above_hull_meV_per_atom": 142, "magnetic_order": "none"}, "run_times": {"this_property": ["Our DFT code, r²SCAN single point with Bader charges (10 atoms, 648 k-points): 27 s on 16 vCPUs (AMD EPYC)."]}}